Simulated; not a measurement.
{"material": "Mo(110) on N-ended Ta₂N(0001) (ε-Fe₂N structure)", "family": "metal films on conducting carbides and nitrides", "design": {"metal": "Mo(110)", "substrate": "Ta2N(0001):N"}, "interface": "Mo(110) on N-ended Ta₂N(0001) (ε-Fe₂N structure)", "metal_structure": "bcc", "model": "A clean film on a clean face, at 0 K. It is strained to a common cell with at least six of its atoms to a layer, and never to a smaller one or a multiple of that, even where the two lattices match, so it usually meets the face at many different sites. The work of adhesion is the work to part them, or twice the metal's surface energy if that is less. The contact angle follows from it by the Young–Dupré equation.", "method": "r²SCAN+rVV10 with PAW at 450 eV, in the DFT code. The learned potential PET-MAD searched for the face's reconstruction and the film's placing, and DFT relaxed the lowest that it found, with the ceramic's lower half held and the film's outer layers rigid. There is no dipole correction. Each material's crystal and surface energy, and an insulator's band edges, were calculated once beforehand, and aren't among this design's timed runs.", "check_against_measurements": {"summary": "The work of adhesion was compared with published wetting, mostly read at second hand (Samsonov 1980, Xiao 1996, Nicholas 1998, Frage 2002, and others). Nearly all is of liquid drops, whose works were divided by 0.78, the median ratio of the liquids' measured tensions to the calculated surface energies. Only six pairs on these crystals were scored, too few for a verdict. Changes between Ag, Cu, Co and Ni on TiN were 0.89 J/m² off, against 1.68 for predicting none. The one change of substrate was 2.7 J/m² off, against a single doubtful angle for Co on ZrN, so the least change is supported only for a change of metal. On TiN and TiC, Ag, Cu, Co and Sn came out 0.5 to 1.2 J/m² too high. Pairs that reacted in the laboratory or were disputed were left out, though some are allowed here, such as Co on TiC. The angle was not scored, and the height is unchecked. Those six are all on the rock salt structure. Two that were found later, Cu on Mo₂C and Ag on Ti₂SnC, were missed by 0.1 and 0.2 J/m². The second was calculated to wet fully, so its value is just twice silver's surface energy. The other structures are unchecked, as are films of Sb, Bi and compounds.", "properties": {"work of adhesion": {"bar": "missed, with an error in a change of 1.30 J/m² where at most 0.45 was allowed, on 4 independent changes where 8 were needed", "least_change_taken_as_resolved": "1.5 J/m²"}}}, "warnings": ["This face's ending names its highest atoms, or an ionic crystal's highest cation, which needn't make up its whole outer plane."], "work_of_adhesion_J_per_m2": 4.08, "work_to_part_J_per_m2": 4.08, "work_to_part_before_sides_relax_J_per_m2": 5.68, "work_to_part_by_PET_MAD_J_per_m2": 3.76, "given_back_as_sides_relax_J_per_m2": {"film": 0.43, "ceramic": 1.16}, "contact_angle_degrees": 78, "metal_surface_energy_J_per_m2": 3.37, "ceramic_surface_energy_mean_of_both_faces_J_per_m2": 3.24, "first_layer_above_highest_ceramic_atom_angstrom": 1.31, "first_layer_to_nearest_ceramic_atom": {"Mo–Ta": {"least_angstrom": 2.82, "mean_angstrom": 2.94, "film_atoms": 10, "film_atoms_near_the_least": 10, "near_means_within_angstrom": 0.35}, "Mo–N": {"least_angstrom": 2.01, "mean_angstrom": 2.14, "film_atoms": 10, "film_atoms_near_the_least": 9, "near_means_within_angstrom": 0.35}}, "in_the_top_angstrom_of_a_cell_of_the_bare_face": "2 N and 3 Ta", "area_angstrom2": 72.4, "film_principal_strains": [0.0284, 0.0076], "angle_as_laid_between_film_shortest_in_plane_bond_and_face_shortest_repeat_degrees": 19.1, "k_mesh": [5, 2, 1], "crystals": ["Ta₂N is indexed in P-31m, with a = 5.279 Å, c = 4.921 Å, as DFT relaxed it. It started from the Materials Project's entry mp-1079438, which PET-MAD relaxed first."], "structure_relaxed_by_PET_MAD": {"cell_angstrom": [[5.279, 0.0, 0.0], [2.639, 13.715, 0.0], [0.0, 0.0, 27.553]], "elements": ["Ta", "Ta", "Ta", "Ta", "Ta", "Ta", "Ta", "Ta", "Ta", "N", "N", "N", "Ta", "Ta", "Ta", "Ta", "Ta", "Ta", "Ta", "Ta", "Ta", "N", "N", "N", "N", "N", "N", "Ta", "Ta", "Ta", "Ta", "Ta", "Ta", "Ta", "Ta", "Ta", "N", "N", "N", "Ta", "Ta", "Ta", "Ta", "Ta", "Ta", "Ta", "Ta", "Ta", "N", "N", "N", "N", "N", "N", "Mo", "Mo", "Mo", "Mo", "Mo", "Mo", "Mo", "Mo", "Mo", "Mo", "Mo", "Mo", "Mo", "Mo", "Mo", "Mo", "Mo", "Mo", "Mo", "Mo", "Mo", "Mo", "Mo", "Mo", "Mo", "Mo", "Mo", "Mo", "Mo", "Mo", "Mo", "Mo", "Mo", "Mo", "Mo", "Mo", "Mo", "Mo", "Mo", "Mo"], "positions_angstrom": [[1.722, 2.978, 5.5], [4.362, 7.549, 5.5], [7.001, 12.121, 5.5], [4.36, 1.595, 5.501], [1.721, 6.167, 5.501], [4.36, 10.738, 5.501], [4.482, 13.714, 5.504], [4.483, 4.571, 5.504], [1.843, 9.143, 5.504], [0.001, 0.0, 6.625], [2.64, 4.572, 6.625], [5.28, 9.144, 6.625], [0.874, 1.514, 7.87], [3.513, 6.085, 7.87], [6.152, 10.657, 7.87], [3.513, 3.058, 7.87], [6.152, 7.63, 7.87], [3.513, 12.202, 7.87], [3.531, 0.0, 7.868], [0.892, 4.572, 7.868], [3.531, 9.143, 7.868], [2.639, 1.524, 9.115], [5.279, 6.096, 9.115], [2.639, 10.667, 9.115], [5.279, 3.048, 9.115], [2.64, 7.62, 9.115], [5.279, 12.191, 9.115], [1.768, 3.034, 10.383], [4.392, 7.617, 10.349], [7.016, 12.186, 10.387], [4.407, 1.51, 10.39], [1.777, 6.103, 10.361], [4.375, 10.67, 10.364], [1.764, -0.006, 10.397], [4.429, 4.583, 10.348], [7.014, 9.147, 10.367], [0.0, -0.006, 11.617], [2.695, 4.584, 11.553], [5.231, 9.132, 11.572], [0.975, 1.499, 12.832], [3.534, 6.067, 12.863], [6.01, 10.643, 12.848], [3.664, 3.071, 12.743], [6.116, 7.618, 12.79], [3.399, 12.129, 12.844], [3.574, -0.02, 12.925], [6.265, 4.608, 12.802], [3.454, 9.083, 12.78], [2.753, 1.688, 13.911], [5.349, 6.124, 14.023], [2.472, 10.496, 14.011], [5.474, 3.13, 13.952], [2.6, 7.604, 14.019], [5.027, 12.245, 14.146], [8.523, 13.189, 15.458], [6.55, 11.634, 15.412], [9.391, 10.461, 15.345], [7.816, 15.659, 15.589], [10.815, 14.276, 15.622], [9.774, 19.846, 15.362], [7.331, 18.36, 15.344], [10.258, 17.102, 15.322], [9.5, 22.686, 15.357], [12.322, 21.381, 15.295], [10.029, 12.269, 17.673], [7.717, 10.914, 17.652], [5.312, 9.556, 17.593], [9.391, 15.095, 17.66], [7.063, 13.637, 17.708], [11.25, 19.173, 17.562], [8.854, 17.81, 17.596], [6.46, 16.436, 17.647], [10.821, 21.919, 17.577], [8.391, 20.54, 17.576], [8.528, 12.99, 19.83], [6.153, 11.618, 19.83], [9.056, 10.247, 19.83], [8.0, 15.733, 19.83], [10.904, 14.361, 19.83], [9.848, 19.847, 19.83], [7.472, 18.476, 19.83], [10.376, 17.104, 19.83], [9.32, 22.59, 19.83], [12.223, 21.219, 19.83], [9.98, 12.304, 22.053], [7.604, 10.932, 22.053], [5.229, 9.561, 22.053], [9.452, 15.047, 22.053], [7.076, 13.675, 22.053], [11.3, 19.161, 22.053], [8.924, 17.79, 22.053], [6.548, 16.418, 22.053], [10.772, 21.904, 22.053], [8.396, 20.533, 22.053]]}, "structure_relaxed_by_DFT": {"cell_angstrom": [[5.279, 0.0, 0.0], [2.639, 13.715, 0.0], [0.0, 0.0, 27.553]], "elements": ["Ta", "Ta", "Ta", "Ta", "Ta", "Ta", "Ta", "Ta", "Ta", "N", "N", "N", "Ta", "Ta", "Ta", "Ta", "Ta", "Ta", "Ta", "Ta", "Ta", "N", "N", "N", "N", "N", "N", "Ta", "Ta", "Ta", "Ta", "Ta", "Ta", "Ta", "Ta", "Ta", "N", "N", "N", "Ta", "Ta", "Ta", "Ta", "Ta", "Ta", "Ta", "Ta", "Ta", "N", "N", "N", "N", "N", "N", "Mo", "Mo", "Mo", "Mo", "Mo", "Mo", "Mo", "Mo", "Mo", "Mo", "Mo", "Mo", "Mo", "Mo", "Mo", "Mo", "Mo", "Mo", "Mo", "Mo", "Mo", "Mo", "Mo", "Mo", "Mo", "Mo", "Mo", "Mo", "Mo", "Mo", "Mo", "Mo", "Mo", "Mo", "Mo", "Mo", "Mo", "Mo", "Mo", "Mo"], "positions_angstrom": [[1.722, 2.978, 5.5], [4.362, 7.549, 5.5], [7.001, 12.121, 5.5], [4.36, 1.595, 5.501], [1.721, 6.167, 5.501], [4.36, 10.738, 5.501], [4.482, 13.714, 5.504], [4.483, 4.571, 5.504], [1.843, 9.143, 5.504], [0.001, 0.0, 6.625], [2.64, 4.572, 6.625], [5.28, 9.144, 6.625], [0.874, 1.514, 7.87], [3.513, 6.085, 7.87], [6.152, 10.657, 7.87], [3.513, 3.058, 7.87], [6.152, 7.63, 7.87], [3.513, 12.202, 7.87], [3.531, 0.0, 7.868], [0.892, 4.572, 7.868], [3.531, 9.143, 7.868], [2.639, 1.524, 9.115], [5.279, 6.096, 9.115], [2.639, 10.667, 9.115], [5.279, 3.048, 9.115], [2.64, 7.62, 9.115], [5.279, 12.191, 9.115], [1.77, 3.047, 10.37], [4.394, 7.62, 10.345], [7.018, 12.185, 10.367], [4.4, 1.507, 10.378], [1.778, 6.103, 10.355], [4.382, 10.662, 10.353], [1.756, -0.007, 10.381], [4.417, 4.58, 10.348], [7.015, 9.148, 10.354], [-0.016, -0.01, 11.596], [2.688, 4.58, 11.545], [5.242, 9.122, 11.55], [0.955, 1.536, 12.788], [3.546, 6.076, 12.817], [6.039, 10.632, 12.802], [3.64, 3.065, 12.748], [6.162, 7.614, 12.755], [3.423, 12.117, 12.774], [3.532, -0.022, 12.877], [6.228, 4.621, 12.764], [3.466, 9.093, 12.75], [2.717, 1.659, 13.891], [5.342, 6.14, 14.005], [2.487, 10.498, 13.989], [5.433, 3.144, 13.94], [2.625, 7.603, 14.012], [5.03, 12.123, 14.053], [8.59, 13.242, 15.373], [6.578, 11.689, 15.355], [9.428, 10.475, 15.289], [7.896, 15.679, 15.569], [10.917, 14.373, 15.61], [9.781, 19.852, 15.29], [7.312, 18.387, 15.296], [10.254, 17.152, 15.316], [9.525, 22.71, 15.299], [12.326, 21.368, 15.264], [10.081, 12.306, 17.602], [7.76, 10.939, 17.592], [5.354, 9.592, 17.535], [9.455, 15.114, 17.635], [7.14, 13.662, 17.667], [11.303, 19.231, 17.507], [8.901, 17.844, 17.566], [6.497, 16.486, 17.61], [10.848, 21.944, 17.539], [8.428, 20.564, 17.542], [8.569, 13.014, 19.769], [6.193, 11.642, 19.769], [9.097, 10.271, 19.769], [8.041, 15.757, 19.769], [10.944, 14.385, 19.769], [9.888, 19.871, 19.769], [7.513, 18.5, 19.769], [10.416, 17.128, 19.769], [9.361, 22.614, 19.769], [12.264, 21.243, 19.769], [10.02, 12.328, 21.992], [7.645, 10.956, 21.992], [5.269, 9.585, 21.992], [9.492, 15.071, 21.992], [7.117, 13.7, 21.992], [11.34, 19.186, 21.992], [8.965, 17.814, 21.992], [6.589, 16.442, 21.992], [10.812, 21.928, 21.992], [8.437, 20.557, 21.992]]}, "notes_on_the_results": {"warnings": ["The ceramic's top, from which the height is taken, is at its highest N, and 0.32 Å above the bare face's. Of the atoms in its outer 1 Å, 6 of 6 N have risen by 0.16 to 0.33 Å. The rest have kept their heights within 0.1 Å."]}, "run_times": ["search of a film's placings with PET-MAD (94 atoms): 79 s on 16 vCPUs (AMD EPYC).", "r²SCAN+rVV10 relaxation of a slab, 5 runs (40 to 94 atoms): 40 to 525 s each on 16 vCPUs (AMD EPYC, Intel Xeon)."]}